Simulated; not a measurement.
{"formula": "LaPdAl3", "space_group": "I4mm", "property": "optical response and colour of a metal", "method": {"name": "r²SCAN", "program": "dft", "known_error": "In our tests on 21 metals, its reflectance near 633 nm missed the measured one by 4 percentage points in the median, but by 19 to 28 in copper, TiN and AuAl₂, and in an earlier test by 38 in VN."}, "notes": ["The spectrum is that of independent particles, without local fields or spin–orbit coupling. The free electrons' damping isn't calculated, but taken as 0.1 eV. The transitions between bands are smeared by 0.1 eV, and their lifetimes, which would smooth peaks and dips, are left out.", "A reflectance is a flat surface's at normal incidence, and the colour is that of its mirror reflection in daylight. They and ε are means over polarisations. The film is free-standing and has that mean ε, and the sunlight is AM1.5G. The sphere is far smaller than the wavelength, and a value for a range is a mean over photon energy.", "r²SCAN misplaces the f levels of La, so the transitions from or to them are unreliable.", "The lowest plasmon is taken as the first energy at which ε₁ rises through zero with an ε₂ under 2, or under 5 if that zero is sharp. The strongest peak of energy loss can lie far higher. Over 8 eV ε₁ often grazes zero, so the plasmon can be many eV wide, and another zero could have counted. Its energy hasn't been tested against measurement."], "values": {"unscreened_plasma_energy_of_free_electrons_eV": 4.45, "least_unscreened_plasma_energy_over_polarisations_eV": 4.05, "polarisation_of_plasmon_and_onset": "across c", "lowest_plasmon_eV": 13.2, "interband_onset_eV": null, "reflectance_percent": {"450 nm": 53, "550 nm": 54, "633 nm": 60, "650 nm": 60}, "permittivity_at_633_nm": {"ε1": -7.1, "ε2": 20}, "interband_ε2": {"0.5 eV": 54, "0.75 eV": 53, "1 eV": 32, "1.25 eV": 22, "1.5 eV": 27, "2 eV": 19, "3 eV": 12, "5 eV": 9.2}, "plasmonic_quality_−ε1/ε2_at_633_nm": 0.36, "colour_CIELAB": {"L*": 79, "a*": 4, "b*": 2, "C*": 4}, "sunlight_absorbed_by_an_opaque_piece_percent": 40, "daylight_through_a_10_nm_film_percent": 27, "width_of_hyperbolic_range_eV": 0.0, "absorption_of_a_small_sphere_in_water_um2_per_um3": {"400 to 700 nm": 17, "700 to 1350 nm": 5.4}, "mean_interband_ε2_from_800_to_2500_nm": 37}, "structure": {"cell": {"a": 4.352, "c": 10.799}, "sites": [["La", "2a", 0, 0, 0], ["Pd", "2a", 0, 0, 0.3594], ["Al", "2a", 0, 0, 0.5904], ["Al", "4b", 0, 0.5, 0.244]], "relaxed_in": "r²SCAN", "starting_structure": "a calculated one from the Alexandria database"}, "ground_state": {"method": "r²SCAN", "program": "dft", "energy_above_hull_meV_per_atom": 0, "magnetic_order": "none"}, "notes_on_the_results": {"notes": ["The free electrons' plasma energy is 4.45 eV (4.6 across c and 4.0 along c). The plasmon is given for light polarised across c, where the crystal conducts best. That polarisation's ε₁ first rises through zero at 1.21 eV, but with an ε₂ of 26 that is too damped to count as a plasmon. The lowest zero that is sharp, or has little loss, is the plasmon at 13.20 eV.", "Up to 8 eV, the mean ε₂ of the transitions between bands has a local peak of 59 at 0.6 eV. For light polarised across c, the ε₂ of the transitions between bands is already over 1 at 0.3 eV, the lowest energy that is looked at, so no onset is given. A clear window, in which it stays under 1 just above the plasmon, is looked for only where the plasmon lies under 5 eV.", "At 633 nm, by axis, ε is −10 + 23i across c and −0.75 + 14i along c. Depending on the polarisation, it reflects 65% across c and 49% along c, a contrast of 17 points by the unrounded values.", "The absorption of a small sphere of it in water has no strong, clear peak between 0.5 and 5 eV, but rises to 60 μm² per μm³ by 5 eV. The sphere's plasmon needs ε₁ near −3.5 and a small ε₂.", "From 2.07 eV to 2.64 eV, ε₁ is negative for one polarisation and positive for another, and that is the widest of several such stretches. But to count as hyperbolic it has to be larger in size than ε₂ in both, and no such range is 0.05 eV wide. Within that stretch it comes nearest at 2.36 eV, where ε is −5.1 + 16i across c and 2.7 + 14i along c."]}, "run_times": {"this_property": ["r²SCAN single point with independent-particle optics (5 atoms, 576 k-points, 47 empty bands): 3.3 min on 4 vCPUs (AMD EPYC)."]}}